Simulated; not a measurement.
{"formula": "BaCa(CO3)2", "space_group": "P2_1/m", "property": "elastic stiffness", "method": {"name": "r²SCAN, from the stresses under strains of about 1% with the atoms relaxed, at 0 K", "program": "dft", "known_error": "In our tests of r²SCAN on semiconductors and insulators without moments, the bulk modulus was typically 6% from the measured one (167 crystals), and the shear modulus 4%, mostly too high (57)."}, "notes": ["The constants are the independent ones, in Voigt's notation, with x along a and y in the plane of a and b.", "The first three moduli are a polycrystal's, as Hill's means of Reuss's and Voigt's bounds, and they give the sound speeds and the Debye temperature. The hydrostatic bulk modulus is a single crystal's, in the limit of zero pressure. The minimum conductivity is Cahill's estimate of what vibrations alone would carry in the same solid fully disordered, at high temperature, and isn't the crystal's.", "An elastically stable crystal can still have unstable vibrations.", "The remaining notes are on the crystal's structure and ground state.", "The gap in r²SCAN is typically 20 to 30% too narrow, by our tests."], "structure": {"cell": {"a": 6.54, "b": 5.248, "c": 8.093, "beta": 106.2}, "sites": [["Ba", "2e", 0.2102, 0.25, 0.3518], ["Ca", "2e", 0.3038, 0.25, 0.8767], ["C", "2e", 0.7478, 0.25, 0.399], ["C", "2e", 0.7531, 0.25, 0.8854], ["O", "2e", 0.64, 0.25, 0.5086], ["O", "2e", 0.9374, 0.25, 0.8638], ["O", "4f", 0.1923, 0.5382, 0.6538], ["O", "4f", 0.3475, 0.5393, 0.1064]], "relaxed_in": "r²SCAN", "starting_structure": "a measured one from the Crystallography Open Database"}, "values": {"bulk_modulus_GPa": 63.5, "shear_modulus_GPa": 29.8, "young_modulus_GPa": 77.3, "poisson_ratio": 0.3, "elastically_stable": true, "elastic_constants_GPa": {"C11": 131, "C12": 31.7, "C13": 35.8, "C22": 147, "C23": 55.8, "C33": 74.2, "C44": 33.9, "C55": 23.8, "C66": 30.5, "C15": 1.2, "C25": -5.8, "C35": -6.7, "C46": -13.5}, "density_g_per_cm3": 3.7, "hydrostatic_bulk_modulus_GPa": 60.4, "bulk_modulus_bounds_GPa": [60.4, 66.5], "shear_modulus_bounds_GPa": [26.7, 32.9], "universal_anisotropy_index": 1.3, "bulk_over_shear_modulus": 2.13, "young_moduli_along_x_y_z_GPa": [113, 104, 47.4], "linear_compressibilities_along_x_y_z_per_TPa": [4.32, 2.2, 10.0], "longitudinal_sound_speed_km_per_s": 5.28, "transverse_sound_speed_km_per_s": 2.84, "mean_sound_speed_km_per_s": 3.17, "debye_temperature_K": 398, "minimum_lattice_thermal_conductivity_W_per_m_K": 1.1}, "measured": ["The measured bulk modulus is 57 ± 3 GPa, at room temperature, by x-ray diffraction under pressure, on natural single crystals and powder (Chuliá-Jordán et al., Scientific Reports, 2022).", "Crystals usually soften as they warm, so a modulus that is measured at room temperature tends to lie below the true one at 0 K.", "Measured: bulk modulus 57 GPa (barytocalcite, monoclinic, single crystal, 300 K, high-pressure single-crystal and powder XRD).", "Measured: density 3.66 g/cm³ (barytocalcite, measured specific gravity, natural mineral).", "Measured: density 3.72 g/cm³ (barytocalcite, X-ray density, X-ray cell)."], "ground_state": {"method": "r²SCAN", "program": "dft", "energy_above_hull_meV_per_atom": 0, "magnetic_order": "none"}, "run_times": {"this_property": ["r²SCAN relaxation in a fixed cell for the elastic constants, 9 runs (20 atoms, 72 k-points): from 23 s (8 steps) to 53 s (7 steps) on 16 vCPUs, summing to 4.8 min."]}}